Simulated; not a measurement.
{"formula": "Ag2Au3", "space_group": "C2/m", "property": "optical response and colour of a metal", "method": {"name": "r²SCAN", "program": "our DFT code", "known_error": "In our tests on 21 metals, its reflectance near 633 nm missed the measured one by 4 percentage points in the median, but by 19 to 28 in copper, TiN and AuAl₂, and in an earlier test by 38 in VN."}, "notes": ["The spectrum is that of independent particles, without local fields or spin–orbit coupling. The free electrons' damping isn't calculated, but taken as 0.1 eV. The transitions between bands are smeared by 0.1 eV, and their lifetimes, which would smooth peaks and dips, are left out.", "A reflectance is a flat surface's at normal incidence, and the colour is that of its mirror reflection in daylight. They and ε are means over polarisations. The film is free-standing and has that mean ε, and the sunlight is AM1.5G. The sphere is far smaller than the wavelength, and a value for a range is a mean over photon energy.", "r²SCAN puts the filled d bands of Ag and Au too high, so any transitions from them begin too low, in a true metal by some tenths of an eV.", "The lowest plasmon is taken as the first energy at which ε₁ rises through zero with an ε₂ under 2, or under 5 if that zero is sharp."], "structure": {"cell": {"a": 9.639, "b": 2.907, "c": 7.122, "beta": 119.21}, "sites": [["Ag", "4i", 0.1991, 0, 0.7986], ["Au", "2a", 0, 0, 0], ["Au", "4i", 0.401, 0, 0.6024]], "relaxed_in": "r²SCAN", "starting_structure": "a calculated one from the Alexandria database"}, "values": {"unscreened_plasma_energy_of_free_electrons_eV": 8.24, "least_unscreened_plasma_energy_over_polarisations_eV": 7.8, "polarisation_of_plasmon_and_onset": "in the direction in which the crystal conducts best", "lowest_plasmon_eV": null, "interband_onset_eV": null, "reflectance_percent": {"450 nm": 40, "550 nm": 84, "633 nm": 93, "650 nm": 93}, "permittivity_at_633_nm": {"ε1": -14, "ε2": 2.2}, "interband_ε2": {"0.5 eV": 49, "0.75 eV": 28, "1 eV": 11, "1.25 eV": 5.0, "1.5 eV": 2.8, "2 eV": 1.3, "3 eV": 5.8, "5 eV": 4.3}, "plasmonic_quality_−ε1/ε2_at_633_nm": 6.4, "colour_CIELAB": {"L*": 92, "a*": -1, "b*": 37, "C*": 37}, "sunlight_absorbed_by_an_opaque_piece_percent": 17, "daylight_through_a_10_nm_film_percent": 64, "width_of_hyperbolic_range_eV": 0.0, "absorption_of_a_small_sphere_in_water_um2_per_um3": {"400 to 700 nm": 38, "700 to 1350 nm": 0.83}, "mean_interband_ε2_from_800_to_2500_nm": 16}, "ground_state": {"method": "r²SCAN", "program": "our DFT code", "energy_above_hull_meV_per_atom": 10, "magnetic_order": "none"}, "repeats": [{"of": "a metal's optical spectrum", "report": ["Where the record gives no value, any figure that this repeat has for it isn't a value either.", "Optical spectrum by independent particles, in VASP with r²SCAN, on the structure that r²SCAN relaxed in our DFT code, without local fields or spin–orbit coupling. It takes from our DFT code what the highest bands add to ε₁. The free electrons' damping isn't calculated, but taken as 0.1 eV. VASP smears the transitions by 0.24 eV, against 0.1 in our DFT code, so more of the lowest ones' absorption can show at 0.5 eV. VASP's usual k-meshes left some of the spectrum's values unsettled, so they are all from a denser run.", "The free electrons' plasma energy is 8.09 eV (8.5 along b, 8.0 at 29° from c and 7.8 at 59° from a). The mean ε₁ first rises through zero at 5.54 eV, but with an ε₂ of 3.7 that is too damped to count as a plasmon. With such a loss a zero counts only if its width is under a fifth of its energy, and this one's width is more than that energy. The mean ε has no plasmon up to 24 eV.", "The transitions between bands give a mean ε₂ of 56 at 0.5 eV, 13 at 1 eV, 1.4 at 2 eV, 5.7 at 3 eV and 4.3 at 5 eV. Up to 8 eV, it has a peak of 7.0 at 3.6 eV. It is already over 1 at 0.3 eV, the lowest energy that is looked at, so no onset is given.", "At 633 nm (1.96 eV) the mean ε is −13 + 2.3i, so that −ε₁/ε₂ is 5.8, and a flat surface reflects 92%, as a mean over polarisations.", "It reflects 38% at 450 nm, 81% at 550 nm and 93% at 650 nm. In daylight that is a lightness L* of 91, with a* = 0 (red is positive and green negative) and b* = 36 (yellow is positive and blue negative), for a chroma of 36.", "An opaque piece absorbs 18% of sunlight (AM1.5G), and a free film 10 nm thick, with its ε averaged over directions, would pass 63% of daylight.", "A sphere of it in water, far smaller than the wavelength, has a cross-section for absorption, in μm² for each μm³, of 39 from 400 to 700 nm and 0.90 from 700 to 1350 nm, as means over photon energy. Between 0.5 and 5 eV its most prominent peak is at 2.45 eV, where it is 80 and ε is −4.1 + 2.9i for the polarisation that absorbs most. The sphere's plasmon needs ε₁ near −3.5 and a small ε₂.", "From 800 to 2500 nm the transitions between bands give a mean ε₂ of 18. Within that range their ε₂ is 56 at 0.5 eV, 27 at 0.75 eV, 13 at 1 eV, 6.0 at 1.25 eV and 3.0 at 1.5 eV.", "From 3.24 eV to 3.59 eV, ε₁ is negative for one polarisation and positive for another, and that is the widest of several such stretches. But to count as hyperbolic it has to be larger in size than ε₂ in both, and no such range is 0.05 eV wide. Within that stretch it comes nearest at 3.42 eV, where ε is −0.59 + 7.3i along b and 0.33 + 6.7i at 18° from a.", "These values are from the mean of the spectra on several k-meshes, whose plasma energies are 8.0, 8.0 and 8.2 eV."]}], "notes_on_the_results": {"notes": ["The free electrons' plasma energy is 8.24 eV (8.8 along b, 8.1 at 27° from c and 7.8 at 57° from a). The plasmon is given for light polarised in the direction in which the crystal conducts best. That polarisation's ε₁ first rises through zero at 5.72 eV, but with an ε₂ of 3.5 that is too damped to count as a plasmon. With such a loss a zero counts only if its width is under a fifth of its energy, and this one's width is 4.59 eV. That polarisation has no plasmon up to 24 eV.", "Up to 8 eV, the mean ε₂ of the transitions between bands has a local peak of 7.0 at 3.6 eV. For light polarised in the direction in which the crystal conducts best, the ε₂ of the transitions between bands is already over 1 at 0.3 eV, the lowest energy that is looked at, so no onset is given. But it falls under 1 higher up. Counting only energies below 5 eV, it stays there longest from 1.23 eV, and that stretch ends at 2.22 eV.", "At 633 nm, depending on the polarisation, the reflectance runs from 91 to 94%, a contrast of 3 points.", "Between 0.5 and 5 eV, a small sphere of it in water absorbs with its most prominent peak at 2.44 eV, where its cross-section for each volume is 87 μm² per μm³ and ε is −4.0 + 2.5i for the polarisation that absorbs most. The sphere's plasmon needs ε₁ near −3.5 and a small ε₂.", "From 3.27 eV to 3.54 eV, ε₁ is negative for one polarisation and positive for another, and that is the widest of several such stretches. But to count as hyperbolic it has to be larger in size than ε₂ in both, and no such range is 0.05 eV wide. Within that stretch it comes nearest at 3.40 eV, where ε is −1.2 + 7.4i along b and 0.19 + 6.7i at 30° from a.", "The remaining notes are on the crystal's structure and ground state.", "Another structure of this formula, one from OQMD in space group P4/m, lies 10 meV per atom below the crystal."]}, "run_times": {"this_property": ["Our DFT code, r²SCAN single point with independent-particle optics (5 atoms, 735 k-points, 77 bands, k·p interpolation between the k-points): 68 s on 4 vCPUs (Intel Xeon)."]}}